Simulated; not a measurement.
{"formula": "Zr3N4", "space_group": "Pnma", "property": "point defect", "of": {"defect": "V on Zr's site", "site": ["Zr", "4c", 0.0691, 0.25, 0.1249]}, "method": {"name": "r²SCAN supercell at one k-point, searched from several starting structures in PBEsol, relaxed in VASP, given its energies by single points in our DFT code, corrected for its size, and set against HSE06's band edges", "program": "VASP 6.6.1 for the supercells' structures, with our DFT code for their energies, our DFT code for the band edges and the permittivity, and pydefect 0.10.1 for the correction", "known_error": "Twenty-nine levels of Ti to Cu, nearly all in tetrahedral semiconductors, were 0.2 eV from measured ones on average, but both in gaps of over 3.5 eV were 0.8 too high; formation energies were 0.5 eV off for Schottky and Frenkel pairs, nearly all in halides, and a like calculation of neutral oxygen vacancies was 0.8 eV off. All those tests but the oxygen vacancies' had VASP's energies for the supercells, and not our DFT code's. The cells weren't relaxed again in our DFT code, which would usually change the energies only slightly. A capture's relaxation and emission peak are more sensitive to that."}, "notes": ["Where V has a partly filled d or f shell, its levels are less sure, since r²SCAN misplaces such a shell.", "Only the nearest neighbours are listed, so longer bonds may be left out.", "The remaining notes are on the crystal's structure and ground state.", "The gap in r²SCAN is typically 20 to 30% too narrow, by our tests."], "caution": "Some of these results are doubtful; see the notes after them.", "structure": {"cell": {"a": 9.797, "b": 3.282, "c": 10.817}, "sites": [["Zr", "4c", 0.0691, 0.25, 0.1249], ["Zr", "4c", 0.1069, 0.25, 0.5935], ["Zr", "4c", 0.2308, 0.25, 0.8529], ["N", "4c", 0.006, 0.25, 0.7745], ["N", "4c", 0.2624, 0.25, 0.2151], ["N", "4c", 0.3567, 0.25, 0.4819], ["N", "4c", 0.397, 0.25, 0.9723]], "relaxed_in": "r²SCAN", "starting_structure": "a calculated one from the Materials Project"}, "values": {"host_band_gap_eV": 1.98, "stable_charges": [1, 0, -1], "transition_levels": [{"charges": "+1/0", "above_valence_band_eV": 1.46, "below_conduction_band_eV": 0.53}, {"charges": "0/-1", "above_valence_band_eV": 1.71, "below_conduction_band_eV": 0.27}], "formation_energy_with_fermi_level_at_valence_band_top_eV": {"+1": -0.14, "0": 1.31, "-1": 3.02}, "formation_energy_with_fermi_level_in_mid_gap_eV": 0.85, "growth_for_these_energies": {"chemical_potentials_from_elements_at_0_K_eV": {"V": -1.92, "Zr": -3.16}, "in_equilibrium_with": ["solid Zr₄N₅ from OQMD", "solid VN from the Materials Project"]}, "unpaired_electrons": {"+1": 0, "0": 1, "-1": 2}, "capture_of_a_carrier": {"charge_before": 0, "captures": "hole", "zero_phonon_line_eV": 1.45, "relaxation_energy_eV": 0.56, "mean_phonon_energy_meV": 70, "huang_rhys_factor": 8.0, "classical_barrier_to_nonradiative_capture_eV": 0.36, "emission_peak_if_radiative_eV": 0.89, "emission_width_at_300_K_eV": 0.5}}, "ground_state": {"method": "r²SCAN", "program": "our DFT code", "energy_above_hull_meV_per_atom": 0, "magnetic_order": "none"}, "notes_on_the_results": {"notes": ["Charges from +1 to −1 were calculated, in a supercell of 84 atoms whose images lie 9.8 Å apart. There, at one mean-value k-point, away from Γ, VASP relaxed 14 defect structures with PBEsol, and then, with r²SCAN, the best at each charge that the defect held. A relaxation stops, often at its first step in the second functional, once it is predicted to gain under 4 meV more in the first or 8 meV in the second, and that gain is counted. One that runs out of steps may have up to 50 meV left. The size correction (after Kumagai and Oba) uses a static permittivity of 46 to 70 by axis. Of three sites it is on the one that is lowest at a charge of +1, by 0.22 and 0.30 eV in PBEsol. Its other charges were started only there, and on another site its levels may differ.", "Aligned by the mean electrostatic potential, HSE06's valence-band top lies 0.42 eV below r²SCAN's, and its conduction-band bottom 0.15 eV above r²SCAN's, whose gap is 1.41 eV with the supercell's settings. Unless it is said below, a deep level stays put while those edges move, so its depth changes by that edge's shift.", "The formation energies and levels are from single points in our DFT code with r²SCAN, at the same k-point, on the structures that VASP relaxed: the perfect cell's and the defect's at charges of +1, 0 and −1, and also as the trapped electron distorts it. The elements' energies are our DFT code's too, as the chemical potentials are. The structures, the spins, the orbitals that decide which states count and the relaxation that follows a capture are VASP's. So are r²SCAN's own gap and band edges above.", "At a charge of +1, it has 5 N at 1.79 to 2.57 Å, where Zr had 6 N at 2.10 to 2.38 Å (of which 1 N is now 2.57 Å away). At a charge of 0, with one unpaired electron and 85% of the atoms' spin on one V, it has 5 N at 1.81 to 2.50 Å, where Zr had 6 N at 2.10 to 2.38 Å (of which 1 N is now 2.60 Å away). At a charge of −1, with two unpaired electrons and 85% of the atoms' spin on one V, it has 6 N at 1.99 to 2.41 Å, where Zr had 6 N at 2.10 to 2.38 Å.", "By these energies the crystal can't form from N₂ at 1000 K and 1 bar (−1.03 eV for N), so the growth that needs the least of that gas is taken, whether or not it is the best.", "At a charge of 0 the defect can capture a hole from the valence-band top, which frees 1.45 eV. The atoms then move, by 1.6 amu^½ Å in mass-weighted distance, and give 0.56 eV to phonons, so the emission peaks at 0.89 eV. Of that relaxation, 0.16 eV is the correction for the cell's size, mostly for the ions' polarisation beyond it. The motion and its forces are only those within the cell. By the forces that set off that motion, the phonons' mean energy is 70 meV, and so the Huang–Rhys factor is 8.0. That makes the band 0.47 eV wide at half its height in the cold, and 0.50 eV at 300 K. The two states' parabolas cross 0.36 eV up, which is the classical barrier to capture without light. Any error in HSE06's gap passes into these energies. Stiff modes rule the phonons' mean energy, so the Huang–Rhys factor is a lower bound. This isn't the light of a transition within V's own d or f shells, which wasn't calculated. In our tests in GaN, this method's emission peaks were 0.15 to 0.9 eV too low.", "With the Fermi level less than 0.14 eV above the valence-band top its energy is below zero, so it would form until it had pushed the Fermi level back."]}, "run_times": {"this_property": ["Our DFT code, r²SCAN single point, 6 runs: from 14 s (28 atoms, 32 k-points) to 1.7 min (84 atoms, 1 k-point, spin-polarised, charged cell) on 4 vCPUs, summing to 6.4 min.", "Our DFT code, HSE06 single point with band energies (28 atoms, 48 k-points, bands at 1 k-point): 4.0 min on 16 vCPUs (AMD EPYC).", "Our DFT code, r²SCAN single point with band energies (28 atoms, 81 k-points, bands at 4 k-points): 9 s on 16 vCPUs (AMD EPYC).", "Our DFT code, r²SCAN single point with band energies (28 atoms, 81 k-points, bands at 13 k-points): 37 s on 4 vCPUs (Intel Xeon).", "Our DFT code, r²SCAN DFPT Γ-point phonons, permittivity and Born charges with their ground state (28 atoms, 84 k-points, further k-points of its own for the field's response): 3.0 min on 16 vCPUs (AMD EPYC).", "pydefect, finite-size charge corrections, 24 runs: 2 to 7 s each on 4 vCPUs (AMD EPYC), summing to 85 s.", "Its runs, timed or not, include those on the perfect crystal, and any on an element, but not those behind its hull of competing phases."]}}